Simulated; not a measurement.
{"formula": "Cu3O2F2", "space_group": "P2_1/c", "property": "relaxed structure and formation energy", "method": {"name": "r²SCAN", "program": "dft", "known_error": "On oxides and halides in our tests, it missed measured formation enthalpies by 0.07 eV per atom and volumes by 1% on average. Its competing phases and elements may have used any of our builds. Put on one zero, their energies agreed within 0.13 meV per atom in nine of ten, but about one magnetic run in fifty ended in another state."}, "notes": ["A learned potential took the relaxation's first steps, and DFT finished it. No distortion of lower symmetry was looked for, except any that an order of spins or orbitals brings, so the crystal may be unstable against one.", "The hull is built from a list of measured and predicted phases of these elements, in the same method. Most of those were relaxed by a learned potential and then loosely by DFT, which in a few left the potential's cell as it was.", "In our tests the cohesive energies of 22 transition metals missed by 0.4 eV per atom on average, and a compound carries its elements' errors in proportion.", "A label such as Cu1 counts that element's sites, in the structure's order.", "The formation energy is relative to fcc Cu, O₂ molecules and F₂ molecules.", "Our list of phases has no other structure of this formula, so none was compared.", "The relaxed crystal is itself among the listed phases, one from the Materials Project.", "Its gap is called direct or indirect in the zone of the magnetic cell, which is twice as large as the crystal's primitive cell and folds its bands.", "r²SCAN can choose the wrong magnetic order, or give one to a crystal that really has none."], "caution": "Some of these results are doubtful; see the notes after them.", "structure": {"cell": {"a": 5.567, "b": 6.03, "c": 5.291, "beta": 116.07}, "sites": [["Cu", "2a", 0, 0, 0], ["Cu", "4e", 0.4653, 0.1182, 0.7529], ["O", "4e", 0.3202, 0.1274, 0.0269], ["F", "4e", 0.2277, 0.6192, 0.8754]], "relaxed_in": "r²SCAN", "before_relaxation": {"source": "a calculated one from the Materials Project", "space_group": "P2_1/c", "cell": {"a": 5.59, "b": 6.11, "c": 5.299, "beta": 115.97}, "sites": [["Cu", "2a", 0, 0, 0], ["Cu", "4e", 0.4623, 0.1175, 0.7492], ["O", "4e", 0.3215, 0.1261, 0.0313], ["F", "4e", 0.2233, 0.6133, 0.88]]}}, "values": {"formation_energy_eV_per_atom": -1.188, "energy_above_hull_meV_per_atom": 43, "cohesive_energy_eV_per_atom": 3.92, "band_gap_eV": 1.15, "gap_is_direct": false, "least_direct_gap_eV": 1.17, "density_g_per_cm3": 5.43, "volume_Å3_per_atom": 11.4, "magnetic_order": "antiferromagnetic", "kind_of_order_is_decided_in_this_method": true, "net_moment_μB_per_formula_unit": 0.0, "dimensions_of_bonding": 3, "is_polar": false, "nearest_neighbours_Å": {"Cu–O": 1.89, "Cu–F": 1.96}, "neighbours": {"Cu1": "2 O at 1.89 Å and 2 F at 1.96 Å [CuO₂F₂ square, angles 85 to 95°]", "Cu2": "3 O (1 at 1.89, 1 at 1.94 and 1 at 1.95 Å) and 3 F (1 at 2.10, 1 at 2.34 and 1 at 2.52 Å) [CuO₃F₃ octahedron, uneven bonds, angles 76 to 113°]", "O": "4 Cu (2 at 1.89, 1 at 1.94 and 1 at 1.95 Å)", "F": "4 Cu at 1.96 to 2.52 Å"}, "shortest_distances_of_other_pairs_Å": {"Cu–Cu": 2.77}, "lowest_mixture_of_other_formulas": [{"formula": "Cu2OF2", "space_group": "C2/c", "share_of_atoms": 0.714, "formation_energy_eV_per_atom": -1.414, "structure_is_from": "our own calculations"}, {"formula": "CuO", "space_group": "C2/c", "share_of_atoms": 0.286, "formation_energy_eV_per_atom": -0.771, "structure_is_from": "the Materials Project"}], "energy_above_that_mixture_meV_per_atom": 43}, "notes_on_the_results": {"notes": ["Through its 2 O and 2 F, Cu1 shares edges with 2 Cu, and corners with 8 Cu (Cu–O/F–Cu 120 to 159°). Through its 3 O and 3 F, Cu2 shares edges with 7 Cu, and corners with 4 Cu (Cu–O/F–Cu 120 to 159°).", "Without a U, the gap in r²SCAN of a compound with moments on an open d shell can be several times too narrow."]}, "run_times": {"relaxation_and_ground_state": ["The learned potential PET-MAD, first guess at the structure, which DFT may not use (14 atoms): 11 s on 4 vCPUs (AMD EPYC).", "r²SCAN single point, 6 runs (14 atoms): from 13 s (120 k-points, light settings) to 30 s (120 k-points, spin-polarised, light settings) on 4 vCPUs (AMD EPYC), summing to 2.1 min.", "r²SCAN single point, 20 runs (spin-polarised): from 8 s (14 atoms, 120 k-points, light settings) to 23 s (28 atoms, 120 k-points) on 16 vCPUs (AMD EPYC), summing to 4.4 min.", "r²SCAN relaxation, 2 runs (spin-polarised): 17 s (28 atoms, 36 k-points, 6 steps) and 21 s (14 atoms, 120 k-points, 7 steps) on 16 vCPUs (AMD EPYC).", "r²SCAN single point with band energies, 4 runs (28 atoms, 120 k-points, spin-polarised): from 30 s (bands at 17 k-points) to 38 s (bands at 34 k-points) on 16 vCPUs (AMD EPYC), summing to 2.3 min.", "Together these used 2.1 vCPU-hours."]}}